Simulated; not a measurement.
{"film": "fluorosilicate glass (SiOF) with 7% F", "guest": "Cr", "method": "Plane-wave PAW DFT in our DFT code, at Γ, in fixed periodic cells with one added atom of the guest. Many starts were proposed by a learned potential, and r²SCAN found every structure here, with a cutoff of 330 eV, coarse grids and a held total spin. Energies are single points at those structures, with a free spin and the program's search for lower electronic states, in r²SCAN, r²SCAN+rVV10 and PBEsol at 570 eV, and in HSE06 and DD-PBE0 at 510 eV. (The cutoffs are smooth, and the program's warnings quote their upper ends, 10% higher.) Another method may prefer another site, spin or path than r²SCAN's. DD-PBE0 is PBE0 with 1/ε∞ of exact exchange, here 0.48. A full shell with a wide gap was tested for a magnetic state only in r²SCAN. There is no spin–orbit coupling, and no thermal or zero-point term. A cell's highest filled and lowest empty Kohn–Sham levels are given where they lie at the guest, shifted for its images, which can put them outside the gap.", "cells": "The film is modelled by 5 periodic cells, with no surface, which were chosen from 12 for a low energy and a wide gap. Each was built from chosen groups, with no dangling bond, by Wooten, Winer and Weaire's bond switching on our own rough springs, at a chosen 2.1 g/cm³, so its chemistry is assumed, and a deposited film has more defects. The learned potential PET-MAD-S 1.6 then relaxed each, with or without a brief anneal, and kept whichever of 50 or more local disturbances lowered it, and r²SCAN+rVV10 relaxed it to zero stress. This record uses 3 of them.", "check_against_measurements": "We found no measured energy of solution or charge level to check these against. Ten ions' bonds in silica, two silicate glasses and As₂Se₃ were a mean of 3.7% from those in X-ray absorption, and mostly too long, which missed our mark of 3%. The measured ions have compensating charges nearby, which these lack, and six are in a glass of another composition.", "known_errors": "Cells scatter by a median 0.14 eV, and in 10 trials another seed's first search moved the stablest energy by a mean of 0.15 eV (each about 6% of a typical one), and at worst by 0.65 eV. In cells four times as large, 9 energies at charge +1 moved by a mean of 0.02 eV (about 1%), 16 at +2 by 0.10 eV (2%), and 10 at higher charges by 0.25 eV (5%), and at worst by 0.53 eV. About a tenth of charged sites have a potential that is centred away from the guest, and can be further off. VASP's r²SCAN, at the same structures, differed from 21 energies of solution by a mean of 0.04 eV (1.5%). A search twice as hard found a site over 0.1 eV lower for 16 of 81 charges, and ended that much higher for 3. Real films have rarer and deeper sites, and other defects, than a few small cells do, and their density may differ.", "film_alone": {"atoms_in_a_cell": {"Si": 36, "F": 8, "O": 68}, "density_g_per_cm3": 2.2, "r²SCAN_permittivity_at_Γ_as_a_median_of_three_cells": {"static": 3.58, "optical": 2.07}, "gap_at_Γ_eV": {"r²SCAN": 6.57, "r²SCAN+rVV10": 6.45, "PBEsol": 5.86, "HSE06": 7.68, "DD-PBE0": 10.86}}, "definitions": "An energy of solution is that of moving one atom from its own crystal (antiferromagnetic bcc Cr, relaxed in each semilocal method on a dense mesh), or from the vacuum, to the lowest site found in a cell. Any electrons go to or from the middle of that method's gap. A real contact sets another Fermi level, and each eV higher adds the charge × 1 eV, so a negative energy needn't mean that the metal dissolves. A charge is the whole cell's, and needn't be the guest's oxidation state. Its images are corrected by Kumagai and Oba's scheme. Charges from 0 to +3 were tried. A learned potential relaxed over 100 starts in a cell, in its voids and its bonds, and at each charge r²SCAN relaxed the lowest few and some others. The guest replaces no atom, so a slow reaction with the film could end lower. A charge has values only if r²SCAN leaves no loose electron, hole or spin in the film in at least half of the cells, though the film's own bonds may take up or give a pair of electrons. A level under 0 or over the gap lies in a band. Two of the film's atoms count as bonded up to 0.33 Å over their covalent radii's sum, unless both are Si, Ge, B or P and they share two or more N, O or C neighbours. A bond is listed as broken or made only if their distance also changes by over 0.5 Å, and a metal's contacts with metals, Si or Ge aren't listed.", "stablest_charge_at_mid-gap": {"r²SCAN": "+1", "r²SCAN+rVV10": "+1", "PBEsol": "+1", "HSE06": "+1", "DD-PBE0": "+1"}, "its_mean_energy_of_solution_eV": {"from_its_crystal": {"r²SCAN": 1.73, "r²SCAN+rVV10": 1.65, "PBEsol": 2.9}, "from_the_free_atom": {"r²SCAN": -1.76, "r²SCAN+rVV10": -2.09, "PBEsol": -1.84, "HSE06": -1.82, "DD-PBE0": -2.3}}, "references'_moments_μB": {"the_free_atom": 6.0, "an_atom_of_its_crystal": {"r²SCAN": 2.4, "r²SCAN+rVV10": 2.4, "PBEsol": 0.0}}, "mean_charge_levels_over_the_valence_edge_eV": {"r²SCAN": {"+3/+2": -0.81, "+2/+1": 2.17, "+1/0": 4.43}, "r²SCAN+rVV10": {"+3/+2": -0.78, "+2/+1": 2.17, "+1/0": 4.41}, "PBEsol": {"+3/+2": -0.76, "+2/+1": 1.95, "+1/0": 3.82}, "HSE06": {"+3/+2": -0.42, "+2/+1": 3.09, "+1/0": 5.4}, "DD-PBE0": {"+3/+2": 1.04, "+2/+1": 5.19, "+1/0": 7.6}}, "methods_agree_on": {"the_stablest_charge": true, "the_sign_from_its_crystal": true, "the_sign_from_the_free_atom": true}, "by_charge": {"0": {"mean_from_its_crystal_eV": {"r²SCAN": 2.87, "r²SCAN+rVV10": 2.84, "PBEsol": 3.79}, "mean_from_the_free_atom_eV": {"r²SCAN": -0.62, "r²SCAN+rVV10": -0.91, "PBEsol": -0.95, "HSE06": -0.26, "DD-PBE0": -0.12}, "r²SCAN_lowest_sites": {"cell 1": {"from_its_crystal_eV": 3.06, "film's_bonds_changed": {"broken": {"Si–O": 1}}, "neighbours_Å": "O 1.88, O 2.21, Si 2.50", "guest's_Bader_charge_e": 1.07, "cell's_moment_μB": 4.0, "guest's_Hirshfeld_moment_μB": 3.85, "highest_filled_level": {"over_the_film's_valence_edge_eV": 3.0, "share_on_the_guest": 0.83}, "lowest_empty_level": {"over_the_film's_valence_edge_eV": 5.4, "share_on_the_guest": 0.63}, "atoms_within_3.6_Å_of_the_guest_xyz": "O -1.78 -0.54 -0.27; O 1.86 -0.19 1.17; Si -0.12 1.29 -2.14; O 1.25 -2.57 0.41; Si -2.08 -1.84 -1.13; O -0.72 -2.71 -1.30; Si 2.40 -1.78 1.19; O -1.70 1.54 -2.57; O 0.58 2.79 -2.04; Si 2.65 0.98 2.08; Si 0.08 -3.54 -0.18"}, "cell 2": {"from_its_crystal_eV": 2.66, "film's_bonds_changed": {"broken": {"Si–O": 1}}, "neighbours_Å": "O 1.88, F 2.19, O 2.29, Si 2.50", "guest's_Bader_charge_e": 1.2, "cell's_moment_μB": 4.0, "guest's_Hirshfeld_moment_μB": 3.8, "highest_filled_level": {"over_the_film's_valence_edge_eV": 3.07, "share_on_the_guest": 0.79}, "lowest_empty_level": {"over_the_film's_valence_edge_eV": 5.92, "share_on_the_guest": 0.62}, "atoms_within_3.6_Å_of_the_guest_xyz": "O -0.43 0.81 1.64; F 0.53 -1.20 -1.75; O -1.84 -1.32 0.35; Si 2.27 0.92 -0.46; O 0.01 -2.29 1.89; Si 0.57 0.89 2.86; Si -1.43 -2.61 1.29; O 1.58 -0.42 2.88; O -3.14 0.38 -1.06; O 3.25 -0.45 -0.61; Si -3.36 -0.86 -0.07; O 2.40 1.66 -1.95"}, "cell 3": {"from_its_crystal_eV": 2.89, "film's_bonds_changed": {"broken": {"Si–F": 1}}, "neighbours_Å": "F 1.82, O 2.33, O 2.50, Si 2.53", "guest's_Bader_charge_e": 1.21, "cell's_moment_μB": 4.0, "guest's_Hirshfeld_moment_μB": 3.8, "highest_filled_level": {"over_the_film's_valence_edge_eV": 2.94, "share_on_the_guest": 0.86}, "lowest_empty_level": {"over_the_film's_valence_edge_eV": 5.24, "share_on_the_guest": 0.69}, "atoms_within_3.6_Å_of_the_guest_xyz": "F 0.12 -0.57 -1.73; O 2.18 -0.80 0.18; O 1.34 0.64 2.02; Si -2.42 0.67 -0.27; O 0.44 -2.70 -0.09; Si 1.99 -2.34 -0.38; Si 2.78 0.06 1.44; O 0.22 2.24 -2.18; F -1.19 -0.65 3.09; O 2.10 2.65 -0.35; O -2.52 2.33 -0.05; O -3.05 0.44 -1.79"}}}, "+1": {"mean_from_its_crystal_eV": {"r²SCAN": 1.73, "r²SCAN+rVV10": 1.65, "PBEsol": 2.9}, "mean_from_the_free_atom_eV": {"r²SCAN": -1.76, "r²SCAN+rVV10": -2.09, "PBEsol": -1.84, "HSE06": -1.82, "DD-PBE0": -2.3}, "r²SCAN_lowest_sites": {"cell 1": {"from_its_crystal_eV": 1.7, "charge_correction_in_that_eV": 0.45, "film's_bonds_changed": "none", "neighbours_Å": "O 2.20, O 2.29, O 2.49", "guest's_Bader_charge_e": 0.94, "cell's_moment_μB": 5.0, "guest's_Hirshfeld_moment_μB": 4.64, "highest_filled_level": {"over_the_film's_valence_edge_eV": 2.83, "share_on_the_guest": 0.85}, "lowest_empty_level": {"over_the_film's_valence_edge_eV": 5.05, "share_on_the_guest": 0.42}, "atoms_within_3.6_Å_of_the_guest_xyz": "O -0.87 -0.20 -2.01; O 0.79 -0.10 2.15; O 2.41 -0.52 0.30; F 0.50 -2.55 -0.48; Si 2.26 -0.79 1.89; O -2.22 -1.85 1.34; O 1.05 1.35 -2.78; Si -2.18 -1.23 -2.10; O -3.17 -0.83 -0.91; Si -0.22 0.58 -3.34; Si 0.38 0.86 3.44; Si -3.39 -0.91 0.71; O -1.07 1.45 3.11"}, "cell 2": {"from_its_crystal_eV": 1.64, "charge_correction_in_that_eV": 0.44, "film's_bonds_changed": "none", "neighbours_Å": "O 2.16, O 2.21, O 2.45", "guest's_Bader_charge_e": 0.92, "cell's_moment_μB": 5.0, "guest's_Hirshfeld_moment_μB": 4.64, "highest_filled_level": {"over_the_film's_valence_edge_eV": 2.98, "share_on_the_guest": 0.85}, "lowest_empty_level": {"over_the_film's_valence_edge_eV": 5.18, "share_on_the_guest": 0.39}, "atoms_within_3.6_Å_of_the_guest_xyz": "O 1.91 0.11 1.00; O -2.13 -0.30 -0.51; O -1.03 -2.03 0.90; F 0.14 -0.13 2.76; F 1.64 -1.92 -1.30; Si -2.52 -1.55 0.48; Si 1.70 0.10 2.65; O -1.55 1.05 -2.59; Si 3.34 0.30 0.17; Si -2.82 0.56 -1.74; O 3.01 0.87 -1.29"}, "cell 3": {"from_its_crystal_eV": 1.84, "charge_correction_in_that_eV": 0.45, "film's_bonds_changed": "none", "neighbours_Å": "O 2.12, O 2.12, F 2.55, O 2.60", "guest's_Bader_charge_e": 0.93, "cell's_moment_μB": 5.0, "guest's_Hirshfeld_moment_μB": 4.57, "highest_filled_level": {"over_the_film's_valence_edge_eV": 2.81, "share_on_the_guest": 0.82}, "atoms_within_3.6_Å_of_the_guest_xyz": "O -0.68 1.72 -1.05; O 1.14 -1.28 1.25; F -2.31 -0.60 0.88; O 1.09 2.23 0.79; Si 0.20 2.94 -0.35; Si 0.93 -2.83 0.68; Si 1.74 -0.46 2.57; O 1.37 -2.75 -0.86; O -0.64 -3.14 0.81; O 0.45 0.16 3.30; O -1.41 0.25 -3.02; Si -1.27 1.79 -2.62; O 0.51 -1.59 -3.08; O 2.70 0.77 2.13"}}}, "+2": {"mean_from_its_crystal_eV": {"r²SCAN": 2.85, "r²SCAN+rVV10": 2.71, "PBEsol": 3.89}, "mean_from_the_free_atom_eV": {"r²SCAN": -0.64, "r²SCAN+rVV10": -1.04, "PBEsol": -0.86, "HSE06": -1.07, "DD-PBE0": -2.06}, "r²SCAN_lowest_sites": {"cell 1": {"from_its_crystal_eV": 2.71, "charge_correction_in_that_eV": 1.72, "film's_bonds_changed": "none", "neighbours_Å": "O 2.03, O 2.03, O 2.22, O 2.29, F 2.38", "guest's_Bader_charge_e": 1.57, "cell's_moment_μB": 4.0, "guest's_Hirshfeld_moment_μB": 3.76, "highest_filled_level": {"over_the_film's_valence_edge_eV": -0.35, "share_on_the_guest": 0.86}, "lowest_empty_level": {"over_the_film's_valence_edge_eV": 1.24, "share_on_the_guest": 0.8}, "atoms_within_3.6_Å_of_the_guest_xyz": "O -1.32 1.53 -0.22; O 1.08 -1.72 -0.04; O -0.97 -1.50 1.32; O -1.36 -0.39 -1.80; F 1.14 0.49 2.03; Si -0.02 -2.73 0.78; Si -1.98 1.16 -1.72; Si 2.76 -1.87 -0.28; Si -1.95 2.66 0.88; O 3.14 -0.78 -1.39; Si -1.98 -1.38 2.64"}, "cell 2": {"from_its_crystal_eV": 2.89, "charge_correction_in_that_eV": 1.85, "film's_bonds_changed": "none", "neighbours_Å": "O 2.06, O 2.07, O 2.08, O 2.10, F 2.36", "guest's_Bader_charge_e": 1.51, "cell's_moment_μB": 4.0, "guest's_Hirshfeld_moment_μB": 3.74, "highest_filled_level": {"over_the_film's_valence_edge_eV": -0.45, "share_on_the_guest": 0.9}, "lowest_empty_level": {"over_the_film's_valence_edge_eV": 1.67, "share_on_the_guest": 0.78}, "atoms_within_3.6_Å_of_the_guest_xyz": "O 1.22 -1.08 -1.27; O -1.50 0.72 1.25; O 0.33 -1.85 0.88; O 0.00 0.92 -1.89; F -1.74 -1.21 -1.02; Si 1.20 -2.49 -0.41; Si 0.81 -0.30 -2.68; O -2.18 1.86 -1.05; Si -2.74 1.55 0.41; Si -0.84 -2.49 1.91; Si -1.19 2.04 -2.31; Si -1.69 0.19 2.85; O -1.12 -1.30 2.95"}, "cell 3": {"from_its_crystal_eV": 2.93, "charge_correction_in_that_eV": 1.75, "film's_bonds_changed": "none", "neighbours_Å": "O 2.05, O 2.05, O 2.19, O 2.21, O 2.42", "guest's_Bader_charge_e": 1.52, "cell's_moment_μB": 4.0, "guest's_Hirshfeld_moment_μB": 3.7, "highest_filled_level": {"over_the_film's_valence_edge_eV": -0.19, "share_on_the_guest": 0.84}, "lowest_empty_level": {"over_the_film's_valence_edge_eV": 1.59, "share_on_the_guest": 0.79}, "atoms_within_3.6_Å_of_the_guest_xyz": "O -1.96 0.58 0.15; O 2.05 0.05 0.05; O -0.72 -0.24 2.05; O 0.31 0.09 -2.19; O 0.84 2.25 0.28; Si -2.34 -0.14 1.62; Si 2.34 1.64 0.46; O 1.55 -2.45 0.34; Si 2.61 -1.49 -0.36; O -0.89 -2.83 0.75; O -1.62 -1.48 -2.17; Si -1.22 -0.10 -2.87; Si -2.40 1.78 -0.92; O -2.15 1.11 -2.36; O -1.39 3.02 -0.76; Si 1.73 -0.44 -2.92; O 2.42 -1.52 -1.96"}}}, "+3": {"mean_from_its_crystal_eV": {"r²SCAN": 6.94, "r²SCAN+rVV10": 6.71, "PBEsol": 7.58}, "mean_from_the_free_atom_eV": {"r²SCAN": 3.46, "r²SCAN+rVV10": 2.96, "PBEsol": 2.83, "HSE06": 3.2, "DD-PBE0": 2.34}, "r²SCAN_lowest_sites": {"cell 1": {"from_its_crystal_eV": 6.99, "charge_correction_in_that_eV": 3.96, "film's_bonds_changed": "none", "neighbours_Å": "O 1.97, O 2.03, O 2.04, O 2.08, O 2.08, O 2.17", "guest's_Bader_charge_e": 1.91, "cell's_moment_μB": 3.0, "guest's_Hirshfeld_moment_μB": 2.79, "lowest_empty_level": {"over_the_film's_valence_edge_eV": -1.15, "share_on_the_guest": 0.73}, "atoms_within_3.6_Å_of_the_guest_xyz": "O -0.42 1.26 -1.44; O -0.29 1.40 1.45; O 1.87 0.61 0.55; O -0.32 -1.30 1.58; O 0.60 -0.91 -1.77; O -1.41 -1.55 -0.54; Si 1.31 1.32 1.98; Si 0.44 0.51 -2.70; Si -0.41 -2.26 -1.69; Si -1.66 -2.16 0.99; O 1.30 0.15 3.09; Si 0.45 -1.22 3.10; Si -1.66 2.47 -1.67; Si -1.65 1.86 2.43"}, "cell 2": {"from_its_crystal_eV": 6.93, "charge_correction_in_that_eV": 3.87, "film's_bonds_changed": {"broken": {"Si–F": 1}, "made": {"Si–F": 1}}, "neighbours_Å": "F 1.77, O 2.00, O 2.00, O 2.01, O 2.02", "guest's_Bader_charge_e": 1.91, "cell's_moment_μB": 3.0, "guest's_Hirshfeld_moment_μB": 2.74, "lowest_empty_level": {"over_the_film's_valence_edge_eV": -0.09, "share_on_the_guest": 0.76}, "atoms_within_3.6_Å_of_the_guest_xyz": "F -1.36 -0.85 -0.73; O 0.47 -1.66 1.01; O -1.16 0.92 1.35; O 1.38 -0.94 -1.12; O 0.23 1.07 -1.69; Si 1.44 -2.33 -0.21; Si 1.08 -0.10 -2.55; O -1.92 2.10 -0.91; Si -2.46 1.75 0.55; Si -0.57 -2.34 2.17; Si -0.92 2.25 -2.16; Si -1.39 0.44 2.99; O -0.93 -1.08 3.09"}, "cell 3": {"from_its_crystal_eV": 6.91, "charge_correction_in_that_eV": 3.85, "film's_bonds_changed": "none", "neighbours_Å": "O 1.98, O 2.08, O 2.10, O 2.11, O 2.12, O 2.13", "guest's_Bader_charge_e": 1.92, "cell's_moment_μB": 3.0, "guest's_Hirshfeld_moment_μB": 2.82, "lowest_empty_level": {"over_the_film's_valence_edge_eV": -1.23, "share_on_the_guest": 0.74}, "atoms_within_3.6_Å_of_the_guest_xyz": "O 1.37 -1.42 0.09; O 1.87 0.90 0.03; O -0.68 0.26 1.97; O -1.69 1.27 0.05; O -0.90 -1.88 0.38; O 0.33 0.34 -2.08; Si 2.70 -0.51 -0.36; Si -2.27 0.60 1.48; Si 0.50 -2.79 0.60; O -1.85 -0.79 -2.26; Si -1.17 0.49 -2.90; O -3.05 -0.74 1.11; O 0.81 3.24 0.30; Si 2.24 2.53 0.39; Si -2.58 -2.19 0.55; Si 1.71 -0.04 -3.01; O 2.82 -0.51 -1.94; Si -2.23 2.50 -1.02; Si -0.13 0.59 3.54; O -1.90 1.84 -2.44"}}}}, "run_times": ["the guest's starting places, by geometry alone, 3 runs: 9 to 13 s each on 4 vCPUs (AMD EPYC 9755).", "relaxations with a learned potential, and not DFT, 24 runs (113 atoms): 5 to 32 s each on one shared H100.", "relaxations at each charge, in r²SCAN at the searches' cutoff, in our DFT code, 3 runs (113 atoms): 217 to 288 s each on one H100.", "single points in r²SCAN, then r²SCAN+rVV10, then PBEsol, with the search for lower states, in our DFT code, 15 runs (112 to 113 atoms): 63 to 327 s each on 8 vCPUs (AMD EPYC, AMD EPYC 9755).", "single points in HSE06, then DD-PBE0, with the search for lower states, in our DFT code, 3 runs (112 atoms): 13 to 17 s each on one H200.", "single points in HSE06, then DD-PBE0, with the search for lower states, in our DFT code, 12 runs (113 atoms): 30 to 49 s each on one H100.", "relaxations of the film with the guest taken out, in r²SCAN at the searches' cutoff, in our DFT code, 3 runs (112 atoms): 349 to 398 s each on 4 vCPUs (AMD EPYC 9755).", "the free atom in r²SCAN, in our DFT code (1 atoms): 26 s on 8 vCPUs (AMD EPYC).", "the free atom in r²SCAN+rVV10, in our DFT code (1 atoms): 35 s on 8 vCPUs (AMD EPYC).", "the free atom in PBEsol, in our DFT code (1 atoms): 19 s on 8 vCPUs (AMD EPYC).", "the free atom in HSE06, in our DFT code (1 atoms): 29 s on 8 vCPUs (AMD EPYC).", "the free atom in DD-PBE0, in our DFT code (1 atoms): 71 s on 8 vCPUs (AMD EPYC 9755).", "the guest's own crystal, relaxed in r²SCAN, in our DFT code (2 atoms): 11 s on 8 vCPUs (AMD EPYC).", "the guest's own crystal, relaxed in r²SCAN+rVV10, in our DFT code (2 atoms): 11 s on 8 vCPUs (AMD EPYC).", "the guest's own crystal, relaxed in PBEsol, in our DFT code (2 atoms): 16 s on 8 vCPUs (AMD EPYC)."]}